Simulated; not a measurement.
{"formula": "Mn3Sb2O4Br4", "space_group": "Cmce", "property": "magnetic ground state among collinear orders", "method": {"name": "r²SCAN+U+rVV10 (U = 1.7 eV on Mn)", "program": "dft", "known_error": "On oxides and halides with a U in our tests, it told rightly whether a magnet has a net moment or is an antiferromagnet in 158 of 184, missed measured ordered moments by 0.3 μB on average, and gave an order to 10 of 11 that really have none. Its competing phases and elements may have used any of our builds. Put on one zero, their energies agreed within 0.13 meV per atom in nine of ten, but about one magnetic run in fifty ended in another state."}, "notes": ["The moments are spins alone, and a site's is that within a sphere whose radius is about 0.4 of its atom's shortest bond.", "A label such as Mn1 counts that element's sites, in the structure's order.", "The values with spin–orbit coupling rest on a further run, with no atom moved and the spins started along c. All the others leave it out.", "In our tests on oxides, the gap in r²SCAN with a U missed measured ones by 0.5 eV on average, and was about as often too wide as too narrow."], "caution": "Some of these results are doubtful; see the notes after them.", "structure": {"cell": {"a": 6.467, "b": 12.47, "c": 14.632}, "sites": [["Mn", "4a", 0, 0, 0], ["Mn", "8e", 0.25, 0.0121, 0.25], ["Sb", "8f", 0, 0.1124, 0.4473], ["O", "8d", 0.308, 0, 0], ["O", "8f", 0, 0.0457, 0.3275], ["Br", "8f", 0, 0.1279, 0.838], ["Br", "8f", 0, 0.1656, 0.1217]], "relaxed_in": "r²SCAN+U+rVV10 (U = 1.7 eV on Mn)", "starting_structure": "a guess, made by putting other elements into another crystal's structure, and relaxing or resizing it with learned potentials"}, "values": {"magnetic_order": "antiferromagnetic", "kind_of_order_is_decided_in_this_method": true, "net_moment_μB_per_formula_unit": 0.0, "site_moments_μB": {"Mn1": [4.02, -4.02], "Mn2": [4.05, -4.05]}, "with_spin_orbit": {"sizes_of_spin_moments_μB": {"Mn": 4.03}}, "without_it_on_the_same_k_points": {"sizes_of_spin_moments_μB": {"Mn": 4.04}}, "list_of_orders": [{"order": "the ground state's order (spins opposed in all of the Mn2–Mn2 pairs at 3.25 Å, half of the Mn1–Mn2 pairs at 6.09 Å, all of the Mn2–Mn2 pairs at 6.23 Å and none at 7.32 Å)", "energy_meV_per_magnetic_atom": -11.1}, {"order": "spins opposed in all of the Mn2–Mn2 pairs at 3.25 Å, half of the Mn1–Mn2 pairs at 6.09 Å, all of the Mn2–Mn2 pairs at 6.23 Å and all at 7.32 Å", "energy_meV_per_magnetic_atom": -11.1}, {"order": "spins opposed in all of the Mn2–Mn2 pairs at 3.25 Å, half of the Mn1–Mn2 pairs at 6.09 Å, none of the Mn2–Mn2 pairs at 6.23 Å and all at 7.32 Å", "energy_meV_per_magnetic_atom": -10.5}, {"order": "parallel spins", "energy_meV_per_magnetic_atom": 0}]}, "ground_state": {"method": "r²SCAN+U+rVV10", "program": "dft", "energy_above_hull_meV_per_atom": 23}, "notes_on_the_results": {"notes": ["By their coarse meshes of k-points, the list's energies can be several meV off.", "Spins are opposed in all of the Mn2–Mn2 pairs at 3.23 Å and in half of the Mn1–Mn2 pairs at 4.00 Å. The spins form (110) layers 1.4 Å apart, two up and two down.", "This is the lowest state found from 16 collinear starts. The list's distances and energies, per Mn, are from rougher runs with fewer k-points, on the structure relaxed from parallel spins. With the two compared states relaxed and with the full k-points, this state lies 11.3 meV per Mn below parallel spins. The list leaves out further states, from −10.4 up."]}}